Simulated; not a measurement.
{"formula": "FeIn2TeSe3", "space_group": "P1", "property": "effective masses", "method": {"name": "r²SCAN+rVV10 without spin–orbit coupling or phonons, as the bare bands' conductivity masses, averaged over each edge's carriers at 300 K", "program": "The DFT code and BoltzTraP2 26.3.1", "known_error": "We have no test on magnets or on bands as narrow as its holes', whose masses depend strongly on the functional, and whose real carriers often hop as small polarons."}, "notes": ["A carrier's mass is the harmonic mean over directions.", "The distance to the next band is the least at one k-point, among the states within 0.1 eV of the edge.", "The moments are held in their order, which a real crystal may have lost at 300 K. Another order, even of nearly the same energy, can halve or double a heavy mass.", "The remaining notes are on the crystal's structure and ground state.", "Without a U, the gap in r²SCAN+rVV10 of a compound with moments on an open d shell can be several times too narrow.", "r²SCAN+rVV10 can choose the wrong magnetic order, or give one to a crystal that really has none."], "caution": "Some of these results are doubtful; see the notes after them.", "structure": {"cell": {"a": 5.847, "b": 5.906, "c": 7.069, "alpha": 113.87, "beta": 113.42, "gamma": 90.78}, "sites": [["Fe", "1a", 0, 0, 0], ["In", "1a", 0.5098, 0.477, 0.9864], ["In", "1a", 0.7405, 0.2202, 0.4761], ["Te", "1a", 0.1338, 0.6439, 0.7159], ["Se", "1a", 0.3543, 0.3721, 0.2472], ["Se", "1a", 0.6225, 0.0757, 0.7346], ["Se", "1a", 0.9102, 0.8516, 0.2459]], "relaxed_in": "r²SCAN+rVV10", "starting_structure": "a calculated one from the Open Quantum Materials Database"}, "values": {"electron_mass_mₑ": 2.2, "electron_masses_by_direction_mₑ": {"along [011]": 1.2, "at 16° from the normal to the bc plane": 2.1, "at 12° from [1−11]": 18}, "electron_density_of_states_mass_mₑ": 2.3, "effective_density_of_conduction_states_at_300_K_per_cm3": 8.7e+19, "distance_to_the_next_conduction_band_of_its_spin_eV": 0.38, "hole_mass_mₑ": 4.1, "hole_masses_by_direction_mₑ": {"at 3° from a": 1.6, "at 22° from [111]": 10, "at 13° from [01−1]": 40}, "hole_density_of_states_mass_mₑ": 5.6, "effective_density_of_valence_states_at_300_K_per_cm3": 3.3e+20, "distance_to_the_next_valence_band_of_its_spin_eV": 0.68}, "ground_state": {"method": "r²SCAN+rVV10", "program": "dft", "energy_above_hull_meV_per_atom": 36, "magnetic_order": "antiferromagnetic"}, "notes_on_the_results": {"notes": ["HSE06 puts a band edge in another valley, so the masses may differ from these.", "The gap of these bands, 0.55 eV, is well under HSE06's, 1.99, but HSE06 can overstate the gaps of such compounds, so either may be the nearer.", "The real crystal may be a metal, without these band edges.", "The magnetic cell is twice as large as the crystal's primitive cell. That folds the bands, so the next band can be the same one, brought from another wavevector."]}, "run_times": {"this_property": ["r²SCAN+rVV10 single point with band energies, 5 runs (14 atoms, 120 k-points, spin-polarised): from 62 s (bands at 71 k-points) to 2.2 min (bands at 320 k-points) on 16 vCPUs (AMD EPYC), summing to 8.4 min.", "BoltzTraP2, band interpolation and Boltzmann transport (14 atoms, 6 bands, 586 irreducible k-points): 9 s on 4 vCPUs (AMD EPYC).", "Together these used 2.3 vCPU-hours."]}}